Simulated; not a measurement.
{"formula": "Na2CuAs", "space_group": "Cmcm", "property": "Bader charges", "method": {"name": "r²SCAN, with Bader's analysis of the density", "program": "our DFT code", "known_error": "In our tests on over 100 crystals, our DFT code's and VASP's mean charges of an element differed by 0.01 e in the median, and by about 0.3 e at most, in perchlorates, where our DFT code's match a calculation with all the electrons."}, "notes": ["A Bader charge is not an oxidation state: in a salt it's usually smaller, and in an alloy it also counts how the atoms share the space.", "Our own script averages the atoms' charges, and gives any maximum of the density on a bond between two like atoms of a non-metal or metalloid to those atoms."], "structure": {"cell": {"a": 8.806, "b": 7.154, "c": 5.255}, "sites": [["Na", "8g", 0.1741, 0.3545, 0.25], ["Cu", "4a", 0, 0, 0], ["As", "4c", 0, 0.7324, 0.25]], "relaxed_in": "r²SCAN", "starting_structure": "a calculated one from the Materials Project"}, "values": {"mean_charges_e": {"Na": 0.81, "Cu": -0.19, "As": -1.43}, "mean_basin_volumes_Å3": {"Na": 10.2, "Cu": 22.9, "As": 39.5}}, "ground_state": {"method": "r²SCAN", "program": "our DFT code", "energy_above_hull_meV_per_atom": 0, "magnetic_order": "none"}, "notes_on_the_results": {"notes": ["The remaining notes are on the crystal's structure and ground state.", "At its size, the gap in r²SCAN is typically 20 to 40% too narrow, by our tests, and can be under half the real one."]}, "run_times": {"this_property": ["Our DFT code, r²SCAN single point with Bader charges (8 atoms, 240 k-points): 15 s on 4 vCPUs (AMD EPYC)."]}}